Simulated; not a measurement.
{"material": "amorphous SiO₂/largely crystalline HfO₂ with an oxide layer of 50% Sc and 50% V", "family": "dipole layers between amorphous silica and largely crystalline hafnia", "design": {"dopant": "Sc", "codopant": "V", "share": 50}, "added_cations_1e14_per_cm2": {"Sc": 3.63, "V": 3.63}, "method": "Learned potentials made this structure. NEP89 quenched the two films, and PET-MAD relaxed them, and then, with every mass set to 25 u, melted the middle of the stack at 5000 K, held it at 3200 K for 4.5 ps, cooled it to 1400 K in 9 ps and then to 100 K, and relaxed it. r²SCAN at 500 eV (PAW, Γ point, dipole correction) then relaxed it for up to 12 steps, towards 0.12 eV/Å. Atoms tagged 0 stayed where the potentials put them, and those tagged 2 moved as one body. The undoped stacks' and crystalline oxides' values were calculated beforehand in the DFT code, with the same PAW files. A threshold shift is the vacuum step of a blank, which is the same stack with a layer of HfO₂, less this stack's.", "check_against_measurements": "This method missed its check: for six elements, differences between mean shifts were 0.32 V off, where 0.25 was allowed and predicting no change gives 0.44. That supports a large change's direction, and not its size. The other quantities are unchecked. Measured with Sc alone, in other stacks: −0.05 V for a whole film of its oxide, with fixed charge taken out (Adachi et al., ECS Transactions 11(4), 157, 2007). No measured shift was compared for V.", "limits": "There is no silicon channel, gate metal or fixed charge, and the layer was put at the interface by hand. The potentials have no explicit long-range electrostatics. PET-MAD's energies favour large dipoles more than r²SCAN's do, so it probably exaggerates differences between layers. The slab's free faces can set its gap. The melt's height is fixed by an assumed volume for each oxide, which the added thickness mostly repeats.", "note": "This is one small glass. Its step scatters from glass to glass by 0.6 to 1.2 V, depending on the layer, so only the mean of many is a prediction. A state's shares are as the DFT code divides it among the atoms, and another division would give other shares.", "zero_of_the_shifts": "The blank only adds HfO₂ to HfO₂, which should shift nothing, yet its vacuum step lies 0.26 ± 0.05 V from that of the stack with no layer, for an unknown cause. So the zero of these shifts is unsure by about that much, and those from the blank were mostly more negative than the measured ones. This layer's mean shift is negative from the blank and positive from the stack with no layer, so the calculation doesn't show which way it moves a threshold.", "threshold_shift_of_all_cells_V": {"mean": -0.174, "standard_error": 0.071, "cells": 126, "mean_from_the_stack_with_no_layer": 0.092}, "r2SCAN": {"vacuum_step_hafnia_less_silica_eV": -1.36, "slab_gap_eV": 1.844, "highest_filled_state_shares": {"Si": 0.07, "O": 0.93, "Hf": 0.0, "V": 0.0, "Sc": 0.0}, "lowest_empty_state_shares": {"Si": 0.0, "O": 0.23, "Hf": 0.02, "V": 0.74, "Sc": 0.01}, "threshold_shift_V": -0.419, "largest_force_left_eV_per_angstrom": 0.117, "dopants": {"Sc": {"effective_coordination_number": 5.01, "oxygen_bond_angstrom": 2.093, "share_of_its_oxygens_on_Si": 0.35, "share_of_its_oxygens_on_Hf": 0.65}, "V": {"effective_coordination_number": 4.24, "oxygen_bond_angstrom": 1.754, "share_of_its_oxygens_on_Si": 0.26, "share_of_its_oxygens_on_Hf": 0.58}}, "Si_O_Si_bridges": 41, "oxygens_on_one_Si": 13, "O_O_bonds": 0}, "structure_from_the_learned_potentials": {"cell_angstrom": [10.5, 10.5, 29.0], "elements": "Si O O Si O O O O O O O O O O Si O O O O Si O Si O Si O O O Si O O Si O Si Si O O O O O Si O O Si Si Si Si Si O O O O O O Si Si O O O Si Si Si Si O O O O O O Si Si O O O O O Hf O O Hf Hf O O O Hf Hf O Hf O Hf O O Hf O O O O O O O O O O Hf Hf O Hf O Hf Hf Hf O O Hf O O O O O O O O Hf O O O O O O Hf O O Hf O Hf Hf O Hf O Hf Hf Hf O O O O V Sc O O V Sc O Sc V O O O O O O O O Sc O O V O O", "tags": "011000001100101101111111010100100110011011101011111001101100001100000110122221121212221222111222221221211121111121112211121121211222111122212122111111111111111111111111", "positions_angstrom": [[5.218, 5.362, 7.828], [1.058, 6.08, 11.674], [0.342, 4.081, 9.367], [4.324, 3.213, 5.939], [1.137, 1.319, 5.755], [6.629, 0.207, 5.957], [0.399, 10.289, 7.909], [4.559, 6.758, 7.269], [2.878, 4.648, 9.635], [3.004, 1.824, 12.566], [2.836, 3.386, 5.297], [2.194, 7.564, 6.485], [0.842, 8.008, 9.678], [7.838, 1.337, 8.074], [1.81, 3.49, 9.159], [9.453, 6.13, 9.901], [4.456, 1.588, 6.068], [9.294, 9.491, 9.844], [5.243, 7.746, 12.489], [8.973, 0.708, 13.922], [5.377, 5.253, 9.425], [4.368, 9.868, 9.278], [3.648, 0.38, 10.288], [8.1, 6.014, 14.187], [0.028, 6.51, 5.336], [9.827, 0.328, 15.282], [10.154, 7.907, 7.49], [0.13, 6.962, 10.717], [5.563, 3.87, 5.063], [4.366, 4.037, 7.361], [0.782, 0.684, 15.935], [4.326, 9.26, 6.116], [7.028, 4.199, 5.765], [9.497, 4.822, 8.945], [9.887, 7.916, 11.845], [3.38, 8.829, 8.481], [7.637, 2.713, 5.973], [5.378, 8.963, 10.148], [8.95, 7.432, 14.434], [1.472, 2.885, 6.033], [4.552, 5.27, 11.868], [7.472, 8.843, 11.675], [5.877, 8.986, 11.681], [0.607, 7.782, 6.166], [4.314, 4.523, 10.444], [0.201, 0.11, 6.288], [8.998, 9.258, 11.469], [6.973, 5.866, 13.05], [7.414, 0.423, 14.33], [9.43, 5.113, 13.859], [5.453, 2.422, 13.671], [1.792, 2.91, 7.625], [9.182, 0.542, 5.976], [5.343, 6.198, 12.96], [7.989, 2.148, 9.451], [9.522, 5.233, 7.386], [8.311, 3.706, 9.187], [1.986, 2.26, 10.165], [10.381, 8.952, 8.722], [7.81, 1.194, 6.473], [5.103, 0.162, 6.509], [3.623, 8.076, 7.055], [1.561, 4.74, 14.35], [7.809, 1.487, 10.805], [5.194, 0.178, 8.117], [0.514, 9.245, 5.452], [6.644, 5.122, 7.06], [0.252, 3.848, 5.56], [9.777, 5.136, 5.799], [3.314, 1.807, 11.003], [4.499, 2.916, 10.638], [8.309, 4.967, 5.077], [0.174, 1.783, 19.908], [5.384, 8.429, 22.112], [5.385, 5.71, 21.928], [1.887, 6.964, 23.51], [1.886, 5.711, 21.928], [5.844, 4.541, 18.26], [0.106, 8.343, 18.586], [5.382, 1.709, 23.501], [8.914, 9.622, 18.546], [3.632, 0.416, 23.866], [3.658, 9.874, 20.224], [7.133, 9.546, 22.398], [0.134, 4.302, 22.416], [1.881, 3.184, 22.119], [3.804, 8.518, 18.482], [7.131, 2.856, 23.936], [8.881, 1.709, 23.504], [8.884, 3.187, 22.123], [7.129, 1.996, 20.29], [1.913, 5.125, 16.495], [5.734, 2.172, 18.288], [7.133, 8.11, 23.932], [1.877, 0.46, 21.915], [8.888, 5.715, 21.934], [8.881, 0.462, 21.915], [1.886, 8.431, 22.112], [0.038, 7.034, 20.078], [0.132, 2.855, 23.937], [5.382, 0.458, 21.914], [3.75, 5.495, 17.27], [3.634, 4.299, 22.408], [1.783, 0.542, 19.621], [0.085, 4.526, 20.217], [5.412, 5.894, 19.784], [3.635, 8.112, 23.931], [0.005, 3.479, 14.575], [8.844, 5.822, 19.829], [1.83, 5.658, 19.747], [5.41, 9.8, 18.367], [3.76, 4.529, 20.136], [5.385, 6.962, 23.511], [3.445, 1.746, 19.284], [5.56, 7.27, 18.177], [3.323, 3.256, 16.26], [7.131, 0.414, 23.871], [3.637, 5.667, 23.883], [7.357, 8.66, 16.515], [1.421, 6.97, 15.515], [1.925, 9.323, 18.402], [3.635, 9.547, 22.394], [7.094, 4.534, 20.339], [1.881, 4.049, 18.381], [7.135, 5.668, 23.888], [5.46, 10.387, 12.387], [8.885, 8.433, 22.12], [0.172, 9.77, 20.249], [8.936, 0.656, 19.837], [5.384, 3.183, 22.117], [0.142, 5.668, 23.891], [1.881, 1.709, 23.503], [0.092, 3.997, 16.471], [5.296, 0.737, 19.784], [7.142, 8.584, 18.691], [1.333, 6.569, 17.995], [0.136, 9.549, 22.396], [0.129, 0.414, 23.872], [8.887, 6.966, 23.516], [3.992, 3.466, 18.138], [7.134, 4.301, 22.413], [3.556, 7.051, 19.806], [3.632, 2.856, 23.932], [0.139, 8.112, 23.93], [8.614, 4.318, 18.481], [2.459, 8.353, 15.247], [0.697, 6.489, 13.545], [3.847, 8.086, 16.328], [7.161, 7.1, 20.112], [8.636, 7.639, 16.245], [5.3, 6.308, 16.309], [2.511, 8.18, 13.632], [10.393, 3.16, 18.402], [5.753, 0.815, 13.857], [9.225, 2.273, 13.682], [8.713, 7.063, 18.071], [10.073, 8.436, 16.548], [4.483, 0.489, 14.922], [1.33, 1.896, 14.956], [8.498, 1.991, 18.29], [4.762, 6.016, 14.449], [1.764, 9.898, 15.668], [3.402, 2.214, 14.468], [9.411, 10.342, 12.603], [0.813, 1.151, 17.5], [7.208, 3.119, 18.935], [7.078, 9.938, 20.265], [7.448, 5.983, 15.706]]}, "structure_after_r2SCAN": {"cell_angstrom": [10.5, 10.5, 29.0], "elements": "Si O O Si O O O O O O O O O O Si O O O O Si O Si O Si O O O Si O O Si O Si Si O O O O O Si O O Si Si Si Si Si O O O O O O Si Si O O O Si Si Si Si O O O O O O Si Si O O O O O Hf O O Hf Hf O O O Hf Hf O Hf O Hf O O Hf O O O O O O O O O O Hf Hf O Hf O Hf Hf Hf O O Hf O O O O O O O O Hf O O O O O O Hf O O Hf O Hf Hf O Hf O Hf Hf Hf O O O O V Sc O O V Sc O Sc V O O O O O O O O Sc O O V O O", "tags": "011000001100101101111111010100100110011011101011111001101100001100000110122221121212221222111222221221211121111121112211121121211222111122212122111111111111111111111111", "positions_angstrom": [[5.218, 5.362, 7.828], [1.177, 5.962, 11.431], [0.21, 3.901, 9.378], [4.324, 3.213, 5.939], [1.137, 1.319, 5.755], [6.629, 0.207, 5.957], [0.399, 10.289, 7.909], [4.559, 6.758, 7.269], [2.774, 4.556, 9.602], [2.976, 1.741, 12.429], [2.836, 3.386, 5.297], [2.194, 7.564, 6.485], [0.904, 8.026, 9.619], [7.838, 1.337, 8.074], [1.712, 3.397, 9.159], [9.492, 6.112, 9.826], [4.456, 1.588, 6.068], [9.276, 9.394, 9.847], [5.227, 7.465, 12.299], [8.869, 0.57, 13.84], [5.305, 5.229, 9.426], [4.42, 9.806, 9.257], [3.674, 0.246, 10.302], [8.04, 5.758, 13.899], [0.028, 6.51, 5.336], [9.75, 0.239, 15.179], [10.154, 7.907, 7.49], [0.224, 6.902, 10.578], [5.563, 3.87, 5.063], [4.366, 4.037, 7.361], [0.764, 0.54, 15.675], [4.326, 9.26, 6.116], [7.028, 4.199, 5.765], [9.447, 4.769, 8.924], [10.0, 7.781, 11.787], [3.38, 8.829, 8.481], [7.637, 2.713, 5.973], [5.462, 8.859, 10.042], [8.695, 7.271, 14.092], [1.472, 2.885, 6.033], [4.388, 5.022, 11.821], [7.502, 8.53, 11.608], [5.91, 8.728, 11.584], [0.607, 7.782, 6.166], [4.226, 4.399, 10.345], [0.201, 0.11, 6.288], [9.0, 9.053, 11.448], [6.881, 5.518, 12.813], [7.344, 0.247, 14.317], [9.431, 4.971, 13.546], [5.435, 2.201, 13.524], [1.792, 2.91, 7.625], [9.182, 0.542, 5.976], [5.276, 5.935, 12.82], [7.869, 2.178, 9.44], [9.522, 5.233, 7.386], [8.192, 3.738, 9.164], [1.931, 2.116, 10.089], [10.381, 8.952, 8.722], [7.81, 1.194, 6.473], [5.103, 0.162, 6.509], [3.623, 8.076, 7.055], [1.534, 4.558, 14.067], [7.614, 1.53, 10.786], [5.194, 0.178, 8.117], [0.514, 9.245, 5.452], [6.644, 5.122, 7.06], [0.252, 3.848, 5.56], [9.777, 5.136, 5.799], [3.291, 1.7, 10.878], [4.454, 2.791, 10.435], [8.309, 4.967, 5.077], [0.014, 1.594, 19.562], [5.217, 8.232, 21.733], [5.218, 5.513, 21.549], [1.72, 6.767, 23.13], [1.719, 5.514, 21.549], [5.717, 4.392, 17.844], [-0.058, 8.145, 18.218], [5.215, 1.512, 23.122], [8.756, 9.44, 18.17], [3.465, 0.219, 23.487], [3.503, 9.679, 19.845], [6.966, 9.35, 22.019], [-0.033, 4.105, 22.036], [1.714, 2.987, 21.74], [3.652, 8.321, 18.12], [6.964, 2.659, 23.556], [8.714, 1.512, 23.125], [8.717, 2.99, 21.744], [7.005, 1.802, 19.925], [1.824, 4.967, 16.184], [5.578, 2.01, 17.959], [6.966, 7.914, 23.552], [1.71, 0.263, 21.535], [8.721, 5.518, 21.555], [8.714, 0.265, 21.536], [1.719, 8.234, 21.732], [-0.123, 6.853, 19.737], [-0.035, 2.658, 23.558], [5.215, 0.261, 21.535], [3.594, 5.37, 17.082], [3.467, 4.102, 22.029], [1.629, 0.347, 19.234], [-0.083, 4.339, 19.842], [5.243, 5.724, 19.435], [3.468, 7.915, 23.551], [-0.031, 3.306, 14.269], [8.693, 5.65, 19.457], [1.673, 5.495, 19.39], [5.257, 9.612, 17.999], [3.626, 4.336, 19.79], [5.218, 6.766, 23.131], [3.305, 1.562, 18.969], [5.419, 7.085, 17.857], [3.227, 3.172, 15.982], [6.964, 0.217, 23.492], [3.47, 5.47, 23.504], [7.161, 8.426, 16.173], [1.36, 6.819, 15.195], [1.765, 9.102, 18.035], [3.468, 9.35, 22.015], [6.92, 4.314, 19.948], [1.734, 3.868, 18.07], [6.968, 5.471, 23.509], [5.485, 10.086, 12.364], [8.718, 8.236, 21.741], [0.013, 9.583, 19.864], [8.79, 0.469, 19.464], [5.217, 2.986, 21.737], [-0.025, 5.471, 23.512], [1.714, 1.512, 23.123], [-0.001, 3.829, 16.143], [5.14, 0.536, 19.414], [6.993, 8.398, 18.336], [1.148, 6.382, 17.653], [-0.031, 9.352, 22.017], [-0.038, 0.217, 23.492], [8.72, 6.769, 23.137], [3.834, 3.29, 17.874], [6.967, 4.104, 22.034], [3.402, 6.867, 19.472], [3.465, 2.66, 23.552], [-0.028, 7.915, 23.551], [8.46, 4.139, 18.111], [2.404, 8.202, 14.936], [0.709, 6.304, 13.279], [3.74, 7.931, 16.016], [7.004, 6.904, 19.77], [8.474, 7.448, 15.89], [5.317, 5.906, 16.157], [2.536, 8.011, 13.328], [10.263, 3.007, 18.094], [5.708, 0.599, 13.78], [9.084, 2.122, 13.518], [8.561, 6.877, 17.73], [9.921, 8.229, 16.17], [4.409, 0.339, 14.83], [1.29, 1.738, 14.688], [8.369, 1.804, 17.928], [4.725, 5.76, 14.314], [1.68, 9.742, 15.331], [3.388, 2.064, 14.291], [9.321, 10.173, 12.558], [0.848, 0.996, 17.237], [7.078, 2.935, 18.573], [6.918, 9.747, 19.894], [7.463, 5.684, 15.446]]}, "run_times": ["melt and quench of 2 cells with the learned potential PET-MAD, 64 runs (168 atoms): 1,994 to 5,073 s each on 4 vCPUs (AMD EPYC, Intel Xeon).", "r²SCAN relaxation, 128 runs (168 atoms): 128 to 999 s each on 16 vCPUs (AMD EPYC, Intel Xeon).", "HSE06 single point, 4 runs (168 atoms): 721 to 1,553 s each on 16 vCPUs (AMD EPYC, Intel Xeon)."]}